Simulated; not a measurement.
{"formula": "Cs2EuSnCl6", "space_group": "Fm-3m", "property": "Mössbauer parameters", "of": {"nucleus": "119Sn"}, "method": {"name": "r²SCAN+rVV10", "program": "dft", "known_error": "In our tests its isomer shifts missed 27 measured ones by 0.12 mm/s on average, and its splittings were typically a quarter off, and too large for tin(II)."}, "notes": ["The parameters are for atoms at rest. Velocities are for the γ ray of 23.87 keV.", "The hyperfine field rests on the calculated magnetic order, leaves out its orbital and dipolar parts, and isn't given as a value. At Sb in Pd₂MnSb it was 15% too large (Phys. Rev. C 13, OSTI 7362589).", "The isomer shift is against CaSnO₃ or SnO₂, from the density at the nucleus by a straight line that is fitted to the measured shifts of 27 sites. How well it ranks similar crystals hasn't been tested.", "The values leave out spin–orbit coupling.", "The remaining notes are on the crystal's structure and ground state.", "r²SCAN can make the volume of a compound of divalent Eu 5% too small.", "r²SCAN puts europium's filled 4f states too high, so the real gap may be much wider than r²SCAN's.", "With spin–orbit coupling a gap in r²SCAN+rVV10 is usually too narrow, so it needn't be nearer the real one than the gap without.", "r²SCAN+rVV10 can choose the wrong magnetic order, or give one to a crystal that really has none."], "structure": {"cell": {"a": 11.136}, "sites": [["Cs", "8c", 0.25, 0.25, 0.25], ["Eu", "4a", 0, 0, 0], ["Sn", "4b", 0.5, 0.5, 0.5], ["Cl", "24e", 0.2501, 0, 0]], "relaxed_in": "r²SCAN+rVV10", "starting_structure": "a calculated one from the Alexandria database"}, "values": {"sites": {"Sn": {"isomer_shift_mm_per_s": 4.41, "quadrupole_splitting_mm_per_s": 0, "contact_hyperfine_field_T": null}}}, "ground_state": {"method": "r²SCAN+rVV10", "program": "dft", "energy_above_hull_meV_per_atom": 48, "magnetic_order": "ferromagnetic"}, "notes_on_the_results": {"notes": ["At Sn the calculation gives a contact hyperfine field of −8.0 T, counted as positive along the crystal's net spin moment.", "By Löwdin's projections, Sn's valence shell holds 1.92 s and 1.34 p electrons. These counts move charge from anions to cations, so they compare only between sites with like neighbours, and to about 0.03 electron. In a few test crystals an s electron was worth about +3.6 mm/s of shift, and a p electron −0.4.", "The remaining notes are on the crystal's structure and ground state.", "The spins lie 7.9 Å or more apart and hardly couple, so they would be paramagnetic at all but the lowest temperatures."]}, "run_times": {"this_property": ["r²SCAN+rVV10 single point with electric field gradients (10 atoms, 128 k-points, spin-polarised): 94 s on 4 vCPUs (Intel Xeon).", "r²SCAN+rVV10 single point (10 atoms, 128 k-points, spin-polarised): 68 s on 4 vCPUs (Intel Xeon).", "Together these used 11 vCPU-minutes."]}}